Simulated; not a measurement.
{"title": "On β-ZrF₄(-111), one Zr atom takes 3 H in exchange for the surface's halide", "sort": "ligand exchange", "process": "A model of a step in thermal atomic layer etching. Materials and reagents are varied systematically, so this pair needn't be a known or workable etch.", "surface": "β-ZrF₄(-111). The reacting atom is one of the top Zr atoms, chosen for its low coordination. It starts with 6 F as neighbours, of which 1 F is terminal.", "notation": "Each energy is that of its equation's right side less the left, so it's negative where energy is released. What isn't in square brackets is a gas.", "series": [{"series": "On fluorides and fluorinated surfaces, a metal atom takes 3 H in exchange for the surface's halide", "what_changes": "the surface", "here": "β-ZrF₄(-111)"}, {"series": "On surfaces of ZrF₄, a metal atom takes 3 H in exchange for the surface's halide", "what_changes": "the face or the site", "here": "β-ZrF₄(-111)"}, {"series": "On β-ZrF₄(-111), one Zr atom takes 3 of an anionic ligand in exchange for the surface's halide", "what_changes": "the ligand", "here": "H"}, {"series": "On β-ZrF₄(-111), one Zr atom takes one H after another", "what_changes": "their number", "here": 3}], "method": {"slab": "The slab was cut from the crystal, at r²SCAN+rVV10's lattice, as a stoichiometric and nonpolar one whose ending the learned potential PET-MAD chose. Both its sides were relaxed in r²SCAN+rVV10 before its lowest atoms were held. For this record DFT relaxed all but the 40 held atoms of the slab's 135 (Zr₂₇F₁₀₈), in a periodic cell of 12.59 by 15.35 Å at 112° (1.80 nm²) that is 30 Å high.", "dft": "Plane-wave PAW DFT in our DFT code, with a cutoff of 570 eV (around which the plane waves fade out), the Γ point alone, Gaussian smearing of 0.02 eV and a dipole correction. Each gas is one molecule in a box, at the same cutoff. Structures were converged on r²SCAN+rVV10's own forces, to 0.03 eV/Å unless a doubt says otherwise, by our optimiser, in which a learned potential only chooses the next point. Each energy is then a single point with a search for lower electronic states, magnetic ones included. The values in HSE06-D3(BJ), rev-vdW-DF2, RPBE and ωB97M-V are such single points on r²SCAN+rVV10's structures, and not those methods' own minima or saddles. RPBE has no dispersion term, so can put a state that dispersion binds, as it does a large adsorbed molecule, far too high.", "search": "Each changed surface was searched with the potential PET-MAD-S 1.6, learned from r²SCAN without spin, with D3(BJ) added, in 432 to 528 relaxations from random starts, short hot dynamics, ligands placed anew and hops of anions. Only forms in which every ligand is whole and bonded to the reacting atom, and no other metal atom has moved by over 1.6 Å, were counted. Those counts include a deeper search, from new starts and with more moves of anions, for the surface with 2 H on its Zr atom and 2 F fewer, the surface with 3 H on its Zr atom and 3 F fewer and the surface without its Zr atom and 4 F. The vacancy was also searched without the limit on moves, which gained 0.1 eV at most. More starts were then made from these states' forms and their relatives' (with other ligands, or more or fewer, on this slab or a like one), and most were first relaxed and ranked with a second learned potential. Such a start led DFT to the given form of [the surface with 2 H on its Zr atom and 2 F fewer] and [the surface with 3 H on its Zr atom and 3 F fewer]. This record's counts and times leave out that ranking, and the starts that weren't kept. Molecules' shapes and spins were searched with the learned potential OrbMol-v2. DFT relaxed the lowest one or few of each, and its own lowest is given. A lower form may exist.", "crystal": "The bulk crystal is ZrF₄ in the space group C2/c, relaxed in r²SCAN+rVV10, with a 3×3×4 mesh of k-points."}, "known_errors": ["This sort missed our check against the temperatures at which chlorosilanes and TiCl₄ begin to etch fluoride powders, which tests only an order. Over 17 cases, the energy of an atom's whole removal from one flat face in r²SCAN+rVV10 put 28 of 38 like pairs (74%) in the measured order, where the mark was 75% and chance gives 50%. Those cases rest on seven slabs, and no other ligand or sort of surface was tested.", "A search with twice the effort and another seed led DFT to a form of one of the changed surfaces over 0.1 eV lower in 11 of 46 repeated cases (by up to 1.33 eV). Those repeats were made without any deeper search. On halides, slabs with 1.5 to 2.1 times the atoms changed 12 cases' energies by 0.076 eV on average (2.1% of their mean size), and by at most 0.22. VASP, on the same structures and where it found the same total moments, changed 26 cases' energies by 0.035 eV on average (1.3% of their mean size), and by at most 0.18. A finer k-mesh changed 24 cases' energies by 0.007 eV on average (0.2% of their mean size), and by at most 0.08.", "With two or more ligands on the atom, one search alone can miss a far lower form. ", "Molecules and crystals passed our check of the changes between like cases, against measured or tabulated enthalpies, which include the vibrations that these energies lack. r²SCAN+rVV10's mean errors, with their shares of the enthalpies' mean size, were 0.17 eV (5%) for 19 sublimations of halides, 0.10 eV (9%) for 13 gaseous dimers and adducts, 0.31 eV (33%) for 9 gas reactions that each exchange two to four F for Cl (half of it from InF₃ alone) and 0.33 eV (35%) for 4 reactions that form gaseous acetylacetonates. In the first two groups its values mostly lie above the enthalpies. On r²SCAN+rVV10's structures the four shares were 4, 8, 50 and 52% in HSE06-D3(BJ); 11, 10, 39 and 46% in rev-vdW-DF2; 43, 42, 41 and 53% in RPBE; 4, 5, 35 and 24% in ωB97M-V.", "Energies are electronic ones, extrapolated to no smearing, with no zero-point, thermal or entropy terms and no spin–orbit coupling. They hold for this slab and coverage, and the slab's size wasn't varied for this case.", "These are differences between minima. No barrier was calculated, nor any decomposition of the ligands, and each gas is the one written molecule, though some would condense or form larger ones."], "values": [{"quantity": "energy to take up the last ligand from its acid", "definition": "[the surface with 2 H on its Zr atom and 2 F fewer] + H₂ → [the surface with 3 H on its Zr atom and 3 F fewer] + HF", "eV": {"r²SCAN+rVV10": 1.84, "HSE06-D3(BJ)": 1.51, "rev-vdW-DF2": 1.69, "RPBE": 1.38, "ωB97M-V": 1.77}, "agreement": "The 4 methods with dispersion agree on the sign, and span 0.33 eV, or 18% of r²SCAN+rVV10's value. RPBE, without dispersion, has the same sign as r²SCAN+rVV10."}, {"quantity": "energy for the atom to leave with its ligands", "definition": "[the surface with 3 H on its Zr atom and 3 F fewer] → [the surface without its Zr atom and 4 F] + ZrH₃F", "eV": {"r²SCAN+rVV10": 3.81, "HSE06-D3(BJ)": 3.8, "rev-vdW-DF2": 3.42, "RPBE": 2.32, "ωB97M-V": 3.51}, "agreement": "The 4 methods with dispersion agree on the sign, and span 0.39 eV, or 10% of r²SCAN+rVV10's value. RPBE, without dispersion, has the same sign as r²SCAN+rVV10."}, {"quantity": "energy for the atom to leave as its plain halide", "definition": "[the starting surface] → [the surface without its Zr atom and 4 F] + ZrF₄", "eV": {"r²SCAN+rVV10": 2.75, "HSE06-D3(BJ)": 2.41, "rev-vdW-DF2": 2.02, "RPBE": 0.52, "ωB97M-V": 2.74}, "agreement": "The 4 methods with dispersion agree on the sign, and span 0.73 eV, or 27% of r²SCAN+rVV10's value. RPBE, without dispersion, has the same sign as r²SCAN+rVV10."}, {"quantity": "energy of the whole removal from this site", "definition": "[the starting surface] + 3 H₂ → [the surface without its Zr atom and 4 F] + ZrH₃F + 3 HF", "eV": {"r²SCAN+rVV10": 9.85, "HSE06-D3(BJ)": 8.97, "rev-vdW-DF2": 9.02, "RPBE": 7.21, "ωB97M-V": 9.46}, "agreement": "The 4 methods with dispersion agree on the sign, and span 0.88 eV, or 9% of r²SCAN+rVV10's value. RPBE, without dispersion, has the same sign as r²SCAN+rVV10."}, {"quantity": "energy of the whole removal from the bulk crystal", "definition": "[one Zr atom's share of the bulk crystal] + 3 H₂ → ZrH₃F + 3 HF", "eV": {"r²SCAN+rVV10": 9.7, "HSE06-D3(BJ)": 8.84, "rev-vdW-DF2": 8.89, "RPBE": 7.06, "ωB97M-V": 9.34}, "agreement": "The 4 methods with dispersion agree on the sign, and span 0.86 eV, or 9% of r²SCAN+rVV10's value. RPBE, without dispersion, has the same sign as r²SCAN+rVV10."}, {"quantity": "energy to take up the last ligand from another reagent", "definition": "[the surface with 2 H on its Zr atom and 2 F fewer] + SiH₄ → [the surface with 3 H on its Zr atom and 3 F fewer] + SiH₃F", "eV": {"r²SCAN+rVV10": 0.68, "HSE06-D3(BJ)": 0.51, "rev-vdW-DF2": 0.59, "RPBE": 0.4, "ωB97M-V": 0.67}, "agreement": "The 4 methods with dispersion agree on the sign, and span 0.17 eV, or 25% of r²SCAN+rVV10's value. RPBE, without dispersion, has the same sign as r²SCAN+rVV10."}, {"quantity": "energy of the whole removal from this site by that reagent", "definition": "[the starting surface] + 3 SiH₄ → [the surface without its Zr atom and 4 F] + ZrH₃F + 3 SiH₃F", "eV": {"r²SCAN+rVV10": 6.38, "HSE06-D3(BJ)": 5.97, "rev-vdW-DF2": 5.72, "RPBE": 4.29, "ωB97M-V": 6.15}, "agreement": "The 4 methods with dispersion agree on the sign, and span 0.66 eV, or 10% of r²SCAN+rVV10's value. RPBE, without dispersion, has the same sign as r²SCAN+rVV10."}], "notes": ["In the search for the surface with 2 H on its Zr atom and 2 F fewer, the learned potential met a form 3.15 eV below the given one, in which a ligand broke up or bonded to another atom than a metal's, and which DFT didn't calculate. That potential is unreliable where electrons pass to such a metal: it put a hydride on ZrF₄ 2.2 eV lower with its H moved to an F, which in r²SCAN+rVV10 is 2.7 eV higher.", "With 2 H, a form with a ligand on a neighbouring atom may lie lower.", "With 2 H, 1 H lies under the surface, and no way there was calculated. So that state's energy isn't that of binding on top.", "With 2 H, the Zr atom has moved 3.1 Å from its site.", "In the search for the surface with 3 H on its Zr atom and 3 F fewer, the learned potential met a form 2.91 eV below the given one, in which a ligand broke up or bonded to another atom than a metal's, and which DFT didn't calculate. That potential is unreliable where electrons pass to such a metal: it put a hydride on ZrF₄ 2.2 eV lower with its H moved to an F, which in r²SCAN+rVV10 is 2.7 eV higher.", "With 3 H, a form with a ligand on a neighbouring atom may lie lower.", "With 3 H, 2 H lie under the surface, and no way there was calculated. So that state's energy isn't that of binding on top.", "With 3 H, the Zr atom has moved 3.1 Å from its site."], "states": {"about": "All of these are r²SCAN+rVV10's, unless a key names another method. An atom's number is its place in the cell, and a bonded neighbour is any atom within about 1.3 times the sum of the covalent radii. A slab's gap and edges are those of the whole thin slab at its k-points, surface states and underside included, so they aren't the material's own. Where a molecule has no bound empty level, its LUMO is a state of its box. The dipole is the whole cell's, and is positive where its positive end is on top. Numbers differ from state to state. Positions are those of the reacting atom, its ligands and their bonded neighbours, or of the atoms around a vacancy, with the vacuum along +z.", "each": [{"state": "the starting surface", "formula": "Zr₂₇F₁₀₈", "bonded_neighbours_Å": {"Zr17": "F112 1.88, F49 1.99, F70 2.06, F61 2.09, F73 2.10, F77 2.11"}, "bonds_that_tie_it_to_the_surface_Å": {"Zr17": [1.99, 2.06, 2.09, 2.1, 2.11]}, "bader_charges_e": {"Zr17": 2.89}, "gap_eV": {"r²SCAN+rVV10": 5.53, "HSE06-D3(BJ)": 7.02}, "band_edges_from_the_vacuum_eV": {"r²SCAN+rVV10": {"highest_filled": -10.1, "lowest_empty": -4.57}, "HSE06-D3(BJ)": {"highest_filled": -11.23, "lowest_empty": -4.21}}, "dipole_e_Å": 0.5, "positions_Å": "Zr17 1.14 2.70 14.74; F49 -0.49 1.56 14.67; F61 -0.09 4.36 14.44; F70 2.49 1.14 14.52; F73 2.74 4.02 14.41; F77 0.91 2.79 12.64; F112 1.22 2.90 16.60"}, {"state": "the surface with 2 H on its Zr atom and 2 F fewer", "formula": "Zr₂₇H₂F₁₀₆", "other_starts_relaxed_by_dft_lie_higher_by_eV": [0.3, 0.3, 0.41, 0.58, 0.67], "bonded_neighbours_Å": {"Zr17": "F110 1.88, F59 2.07, F71 2.11, F72 2.17, F46 2.26, F108 2.27, H135 1.94, H134 2.18"}, "bonds_that_tie_it_to_the_surface_Å": {"Zr17": [2.07, 2.11, 2.17, 2.26, 2.27]}, "ligands'_bonds_to_metal_atoms_Å": ["H: H134–Zr10 1.95, H134–Zr15 2.33, H134–Zr17 2.18", "H: H135–Zr15 2.02, H135–Zr17 1.94"], "rise_from_its_starting_place_Å": -0.04, "bader_charges_e": {"Zr17": 2.7, "H134": -0.52, "H135": -0.5, "sum over the ligands": -1.02}, "gap_eV": {"r²SCAN+rVV10": 4.53, "HSE06-D3(BJ)": 5.52}, "dipole_e_Å": 0.69}, {"state": "the surface with 3 H on its Zr atom and 3 F fewer", "formula": "Zr₂₇H₃F₁₀₅", "other_starts_relaxed_by_dft_lie_higher_by_eV": [0.49, 0.76, 0.86, 0.86], "bonded_neighbours_Å": {"Zr17": "F109 1.89, F59 2.08, F71 2.13, F108 2.26, F72 2.27, H134 1.93, H135 2.01, H133 2.14"}, "bonds_that_tie_it_to_the_surface_Å": {"Zr17": [2.08, 2.13, 2.26, 2.27]}, "ligands'_bonds_to_metal_atoms_Å": ["H: H133–Zr10 1.99, H133–Zr15 2.27, H133–Zr17 2.14", "H: H134–Zr15 1.98, H134–Zr17 1.93", "H: H135–Zr15 1.97, H135–Zr17 2.01"], "rise_from_its_starting_place_Å": -0.06, "bader_charges_e": {"Zr17": 2.62, "H133": -0.52, "H134": -0.49, "H135": -0.52, "sum over the ligands": -1.53}, "gap_eV": {"r²SCAN+rVV10": 4.39, "HSE06-D3(BJ)": 5.37}, "band_edges_from_the_vacuum_eV": {"r²SCAN+rVV10": {"highest_filled": -8.88, "lowest_empty": -4.48}, "HSE06-D3(BJ)": {"highest_filled": -9.53, "lowest_empty": -4.16}}, "dipole_e_Å": 0.7, "positions_Å": "Zr10 4.17 5.76 13.92; Zr15 1.20 8.29 12.49; Zr17 1.08 5.83 14.67; F59 -0.11 4.27 13.98; F71 2.62 4.40 14.32; F72 -1.14 6.32 14.62; F108 3.12 6.33 15.54; F109 0.64 5.90 16.51; H133 2.48 6.57 13.23; H134 1.23 7.72 14.38; H135 0.51 6.49 12.87"}, {"state": "H₂", "formula": "H₂", "bonded_neighbours_Å": {"H1": "H2 0.74"}, "bader_charges_e": {"H1": 0.0, "H2": 0.0}}, {"state": "HF", "formula": "HF", "bonded_neighbours_Å": {"H1": "F2 0.92"}, "bader_charges_e": {"H1": 0.72, "F2": -0.72}}, {"state": "the surface without its Zr atom and 4 F", "formula": "Zr₂₆F₁₀₄", "other_starts_relaxed_by_dft_lie_higher_by_eV": [0.15, 0.15, 0.18, 0.33], "bonded_neighbours_Å": {"F58": "Zr11 1.89", "F73": "Zr9 2.07, Zr12 2.27", "F67": "Zr14 1.88", "F107": "Zr10 1.88", "Zr11": "F58 1.89, F71 2.02, F105 2.02, F70 2.05, F44 2.08, F59 2.09", "Zr10": "F107 1.88, F55 2.07, F75 2.08, F56 2.09, F57 2.11, F52 2.13, F110 2.28", "Zr5": "F113 1.87, F95 1.99, F102 2.05, F40 2.07, F38 2.07, F94 2.14", "Zr12": "8 F at 2.07 to 2.27"}, "gap_eV": {"r²SCAN+rVV10": 5.57, "HSE06-D3(BJ)": 7.06}, "dipole_e_Å": 0.59, "positions_Å": "Zr5 -2.68 0.66 13.76; Zr10 4.08 5.87 13.94; Zr11 -1.80 5.21 13.11; Zr12 3.36 3.15 10.77; F58 -1.34 3.99 14.48; F67 3.82 1.12 14.95; F73 1.38 3.25 11.87; F107 3.25 5.22 15.50"}, {"state": "ZrH₃F", "formula": "ZrH₃F", "bonded_neighbours_Å": {"Zr1": "H3 1.85, H2 1.85, H4 1.85, F5 1.87"}, "bader_charges_e": {"Zr1": 2.3, "H2": -0.55, "H3": -0.55, "H4": -0.55, "F5": -0.67}, "homo_lumo_gap_eV": {"r²SCAN+rVV10": 4.48, "HSE06-D3(BJ)": 5.48}, "positions_Å": "Zr1 8.16 8.22 8.27; H2 6.67 7.90 9.31; H3 9.08 6.65 7.92; H4 7.71 9.09 6.70; F5 9.30 9.34 9.24"}, {"state": "ZrF₄", "formula": "ZrF₄", "bonded_neighbours_Å": {"Zr1": "F5 1.90, F3 1.90, F2 1.90, F4 1.90"}, "bader_charges_e": {"Zr1": 2.75, "F5": -0.69}}, {"state": "SiH₄", "formula": "SiH₄", "bonded_neighbours_Å": {"Si1": "H2 1.48, H4 1.48, H3 1.48, H5 1.48"}, "bader_charges_e": {"Si1": 2.77, "H5": -0.69}}, {"state": "SiH₃F", "formula": "SiH₃F", "bonded_neighbours_Å": {"Si1": "H3 1.48, H2 1.48, H4 1.48, F5 1.60"}, "bader_charges_e": {"Si1": 2.96, "H4": -0.7, "F5": -0.87}}]}, "run_times": ["r²SCAN+rVV10 relaxation in our DFT code, with the learned potential PET-MAD choosing the steps, 22 runs (130 to 135 atoms): 48 to 230 s each on 16 vCPUs (AMD EPYC, AMD EPYC 9755, Intel Xeon).", "r²SCAN+rVV10 single point in our DFT code, with a search for lower electronic states, 22 runs (130 to 135 atoms): 89 to 1,045 s each on 16 vCPUs (AMD EPYC, AMD EPYC 9755, Intel Xeon, Intel Xeon Platinum 8259CL).", "search for low forms with the learned potential PET-MAD and D3(BJ), 9 runs (130 to 135 atoms): 1,748 to 4,917 s each on 16 vCPUs (AMD EPYC, Intel Xeon).", "search for low forms with the learned potential PET-MAD and D3(BJ) (135 atoms): 2,997 s on 32 vCPUs (AMD EPYC).", "rev-vdW-DF2 single point in our DFT code, with a search for lower electronic states, 5 runs (130 to 135 atoms): 48 to 143 s each on 16 vCPUs (AMD EPYC, AMD EPYC 9755, Intel Xeon 6975P-C).", "RPBE single point in our DFT code, with a search for lower electronic states, 5 runs (130 to 135 atoms): 39 to 138 s each on 16 vCPUs (AMD EPYC, AMD EPYC 9755).", "HSE06-D3(BJ) single point in our DFT code, with a search for lower electronic states, 3 runs (130 to 135 atoms): 20 to 23 s each on one H200.", "ωB97M-V single point in our DFT code, with a search for lower electronic states, 3 runs (135 atoms): 58 to 68 s each on one H100.", "HSE06-D3(BJ) single point in our DFT code, with a search for lower electronic states, 2 runs (135 atoms): 20 to 21 s each on one H100.", "search for a molecule's low forms with the learned potential OrbMol-v2, 6 runs (2 to 5 atoms): 13 to 22 s each on 8 vCPUs (AMD EPYC, Intel Xeon).", "r²SCAN+rVV10 relaxation of a molecule in our DFT code, with the learned potential OrbMol-v2 choosing the steps, 6 runs (2 to 5 atoms): 10 to 53 s each on 16 vCPUs (AMD EPYC, Intel Xeon).", "r²SCAN+rVV10 single point of a molecule in our DFT code, with a search for lower electronic states, 6 runs (2 to 5 atoms): 32 to 92 s each on 8 vCPUs (AMD EPYC, AMD EPYC 9755).", "rev-vdW-DF2 single point of a molecule in our DFT code, with a search for lower electronic states, 6 runs (2 to 5 atoms): 16 to 176 s each on 8 vCPUs (AMD EPYC, Intel Xeon).", "RPBE single point of a molecule in our DFT code, with a search for lower electronic states, 6 runs (2 to 5 atoms): 8 to 128 s each on 8 vCPUs (AMD EPYC, Intel Xeon).", "HSE06-D3(BJ) single point of a molecule in our DFT code, with a search for lower electronic states, 5 runs (2 to 5 atoms): 19 to 174 s each on 8 vCPUs (AMD EPYC, Intel Xeon).", "ωB97M-V single point of a molecule in our DFT code, with a search for lower electronic states, 5 runs (2 to 5 atoms): 66 to 295 s each on 8 vCPUs (AMD EPYC, Intel Xeon).", "ωB97M-V single point in our DFT code, with a search for lower electronic states, 2 runs (130 atoms): 57 to 63 s each on one H200.", "HSE06-D3(BJ) single point of a molecule in our DFT code, with a search for lower electronic states (5 atoms): 12 s on one H200.", "ωB97M-V single point of a molecule in our DFT code, with a search for lower electronic states (5 atoms): 14 s on one H200.", "r²SCAN+rVV10 single point of the bulk crystal in our DFT code, with a search for lower electronic states (30 atoms): 18 s on 16 vCPUs (AMD EPYC).", "rev-vdW-DF2 single point of the bulk crystal in our DFT code, with a search for lower electronic states (30 atoms): 11 s on 16 vCPUs (AMD EPYC).", "RPBE single point of the bulk crystal in our DFT code, with a search for lower electronic states (30 atoms): 10 s on 16 vCPUs (AMD EPYC).", "HSE06-D3(BJ) single point of the bulk crystal in our DFT code, with a search for lower electronic states (30 atoms): 23 s on one H200.", "ωB97M-V single point of the bulk crystal in our DFT code, with a search for lower electronic states (30 atoms): 36 s on one H200."]}